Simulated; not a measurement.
{"material": "Fm-3m AcH₂(110) on C2/m CuAl(001)", "family": "joints between two conductors", "design": {"substrate": "CuAl", "film": "AcH2", "fit": 1}, "method": "One abrupt interface between two stoichiometric slabs in vacuum, at 0 K, with the film strained to the substrate. Indices are on the axes of each space group's standard setting. Each crystal was relaxed beforehand in r²SCAN+rVV10 in VASP. The learned potential PET-MAD ranked its faces and endings, and with D3 chose the arrangement, and but for magnetic metals and some other magnets set the film's thinning and inner displacements and each slab's far face, which DFT holds as they are. r²SCAN+rVV10 in our DFT code (PAW, 480 eV, dipole correction) relaxed up to 6 Å on each side of the interface, and the same atoms of each slab alone, for up to three pairs of endings. The values are those of the pair with the highest work of separation less the cost of its two cuts, which is the potential's less what the bare slabs gain in DFT.", "check_against_measurements": {"summary": "The works were compared with published values for 30 pairs. The 6 pairs of solid elements, whose values rest on estimated surface energies, were 0.27 J/m² off (root mean square), but the 24 of a metal on a carbide, nitride or boride, mostly measured as liquid drops and then raised by 28% (the median by which the solid metals' calculated surface energies exceed their liquids' measured surface tensions), were 1.3 J/m² too high on average, and their differences hardly beat predicting none (1.15 against 1.26 J/m²). The work functions of 41 faces, nearly all of elements, were 0.31 eV off, and 0.11 eV too low on average. Works between other compounds, and the distance, are unchecked. About a fifth of the library was added after this comparison: most of its magnets, ordered alloys and semimetals, every crystal of over 24 atoms, and those with Pr, Nd or a noble gas.", "properties": {"work of separation": {"bar": "missed, with an error in a change of 1.18 J/m², against a bar of 0.45 and 1.44 for predicting no change", "least_change_taken_as_resolved": "1.45 J/m²"}, "contact potential": {"bar": "missed, with an error in a change of 0.41 eV, against a bar of 0.30 and 0.82 for predicting no change", "least_change_taken_as_resolved": "0.45 eV"}}}, "warnings": ["Nothing tests how far the two crystals would react in time, or whether this interface could be grown. Other faces, endings or oxygen contents can give very different values."], "substrate": {"formula": "CuAl", "space_group": "C2/m", "lattice_lengths_A": [11.932, 4.062, 6.834], "face": "(001)", "cells_in_the_ending": 1, "outer_planes_before_relaxing": "Cu₂, Al₂ at 1.4 Å, Al at 1.7 Å, Cu₂ at 3.0 Å", "on_the_relaxed_bare_face": "each element's outermost atom lies at a depth of 0.0 Å for Cu and 1.1 Å for Al", "bare_work_function_eV": 4.49}, "film": {"formula": "AcH2", "space_group": "Fm-3m", "lattice_lengths_A": [5.901, 5.901, 5.901], "face": "(110)", "cells_in_the_ending": 1, "outer_planes_before_relaxing": "AcH₂, AcH₂ at 2.1 Å", "on_the_relaxed_bare_face": "each element's outermost atom lies at a depth of 0.0 Å for H and 0.1 Å for Ac", "note": "The lattice lengths are the unstrained crystal's, and the bare levels the strained film's.", "bare_work_function_eV": 1.78}, "fit": "2 cells of AcH₂(110) on 2 of CuAl(001), with [1-10] along [010], in 48.5 Å² and 96 atoms; the film is strained by +1.1% and −2.6% in the plane and +0.1% along its normal", "values": {"work_of_separation_J_per_m2": 2.52, "shortest_distance_across_A": 1.65, "contact_potential_eV": -2.71}, "standard_errors": {}, "definitions": {"work_of_separation_J_per_m2": "The energy to part the interface into two relaxed slabs, with the film still strained.", "shortest_distance_across_A": "The shortest distance between an atom of the substrate and one of the film.", "contact_potential_eV": "The film's work function less the substrate's, on the bare faces that join."}, "search": ["the learned potential PET-MAD, with D3's dispersion, relaxed 30 placings of 3 pairs of endings, and has a work of separation of 2.90 J/m² for this one", "CuAl ends, before relaxing and in one cell of its face, in Cu₂, Al₂ at 1.4 Å, Al at 1.7 Å, Cu₂ at 3.0 Å", "AcH₂ ends, before relaxing and in one cell of its face, in AcH₂, AcH₂ at 2.1 Å"], "other_endings": ["in the same DFT with CuAl ending in Cu₂, CuAl₂ at 1.3 Å, Cu₂ at 2.7 Å, which ranks 0.31 J/m² behind: contact potential −3.00 eV and work of separation 2.33 J/m², with a bare work function of 4.78 eV for CuAl and H–Cu nearest across (its joined cell's furthest atom, of H, moved 0.59 Å)", "in the same DFT with CuAl ending in CuAl₂, Cu₂ at 1.3 Å, Al₂ at 2.7 Å, which ranks 0.92 J/m² behind: contact potential −2.24 eV and work of separation 1.61 J/m², with a bare work function of 4.02 eV for CuAl and H–Cu nearest across (its joined cell's furthest atom, of Al, moved 1.33 Å; less sure, for a rearranged joined cell)"], "bonding": "shortest distance across 1.65 Å (H–Cu, the film's atom first); contacts within 1.17 times their covalent radii and 0.7 Å of both atoms' shortest: H–Cu 8.3 per nm² at 1.65–1.68 Å, Ac–Al 16.5 per nm² at 3.27–3.63 Å", "structure": {"cell_A": [[4.062, 0.0, 0.0], [0.0, 11.932, 0.0], [0.0, 0.0, 40.32]], "symbols": "Al Cu Al Cu Cu Al Al Al Cu Cu Al Cu Al Cu Cu Al Al Al Cu Cu Al Cu Al Cu Cu Al Al Al Cu Cu Al Cu Al Cu Cu Al Al Al Cu Cu Al Cu Al Cu Cu Al Al Al Cu Cu Al Cu Al Cu Cu Al Al Al Cu Cu Ac H H Ac H H Ac H H Ac H H Ac H H Ac H H Ac H H Ac H H Ac H H Ac H H Ac H H Ac H H", "substrate_atoms": 60, "positions_from_the_learned_potential_A": [[2.02, 1.69, 6.68], [4.06, 0.29, 6.69], [4.06, 4.88, 6.83], [4.06, 2.49, 7.83], [2.03, 4.04, 7.88], [4.06, 0.19, 9.17], [2.03, 2.21, 9.42], [4.06, 4.18, 9.67], [2.03, 0.32, 10.88], [4.06, 1.93, 10.91], [2.03, 5.57, 12.17], [0.0, 4.13, 12.2], [2.03, 2.68, 12.22], [2.03, 0.35, 13.47], [4.06, 1.99, 13.54], [0.0, 4.07, 14.78], [4.06, 0.11, 15.0], [2.03, 2.12, 15.22], [2.03, 4.2, 16.46], [4.06, 5.84, 16.53], [0.01, 3.49, 17.79], [2.03, 2.06, 17.81], [4.06, 0.63, 17.82], [2.04, 4.23, 19.07], [0.02, 5.86, 19.08], [1.98, 2.01, 20.39], [0.03, 4.07, 20.66], [3.99, 0.07, 20.7], [4.0, 2.14, 22.01], [2.05, 3.78, 22.08], [4.06, 7.65, 6.68], [2.02, 6.26, 6.69], [2.03, 10.85, 6.83], [2.03, 8.46, 7.83], [4.06, 10.0, 7.88], [2.03, 6.15, 9.17], [4.06, 8.17, 9.42], [2.03, 10.15, 9.67], [4.06, 6.29, 10.88], [2.03, 7.9, 10.91], [4.06, 11.54, 12.17], [2.03, 10.09, 12.2], [0.0, 8.65, 12.22], [0.0, 6.32, 13.47], [2.03, 7.95, 13.54], [2.03, 10.03, 14.78], [2.03, 6.08, 15.0], [0.0, 8.09, 15.22], [4.06, 10.17, 16.46], [2.03, 11.81, 16.53], [2.03, 9.45, 17.78], [0.0, 8.03, 17.8], [2.04, 6.6, 17.82], [4.05, 10.2, 19.06], [2.01, 11.83, 19.08], [0.06, 7.97, 20.39], [2.01, 10.03, 20.65], [2.1, 6.04, 20.7], [2.11, 8.11, 22.0], [4.05, 9.75, 22.06], [3.08, 3.06, 33.61], [1.04, 1.69, 33.64], [1.04, 4.44, 33.63], [1.04, 6.04, 31.66], [3.07, 4.52, 31.67], [3.07, 1.6, 31.67], [3.07, 3.06, 29.57], [1.04, 1.56, 29.6], [1.04, 4.56, 29.6], [1.01, 6.05, 27.57], [3.05, 4.53, 27.52], [3.09, 1.59, 27.52], [3.08, 3.06, 25.44], [1.11, 1.57, 25.53], [0.97, 4.56, 25.53], [0.45, 6.05, 23.49], [2.51, 4.56, 23.5], [3.6, 1.54, 23.49], [3.08, 9.03, 33.61], [1.04, 7.65, 33.64], [1.04, 10.41, 33.63], [1.04, 0.08, 31.66], [3.07, 10.49, 31.67], [3.07, 7.57, 31.67], [3.07, 9.03, 29.57], [1.04, 7.52, 29.6], [1.04, 10.53, 29.6], [1.07, 0.08, 27.57], [3.1, 10.5, 27.52], [3.04, 7.55, 27.52], [3.07, 9.03, 25.47], [0.97, 7.54, 25.53], [1.1, 10.53, 25.53], [1.61, 0.07, 23.48], [3.6, 10.51, 23.49], [2.51, 7.54, 23.49]], "relaxed_positions_A": [[2.02, 1.69, 6.68], [4.06, 0.29, 6.69], [4.06, 4.88, 6.83], [4.06, 2.49, 7.83], [2.03, 4.04, 7.88], [4.06, 0.19, 9.17], [2.03, 2.21, 9.42], [4.06, 4.18, 9.67], [2.03, 0.32, 10.88], [4.06, 1.93, 10.91], [2.03, 5.57, 12.17], [0.0, 4.13, 12.2], [2.03, 2.68, 12.22], [2.03, 0.35, 13.47], [4.06, 1.99, 13.54], [0.0, 4.07, 14.78], [4.06, 0.11, 15.0], [2.03, 2.12, 15.22], [2.03, 4.2, 16.46], [4.06, 5.84, 16.53], [0.0, 3.52, 17.8], [2.03, 2.06, 17.82], [4.06, 0.62, 17.84], [2.03, 4.23, 19.08], [0.01, 5.89, 19.12], [2.0, 2.02, 20.49], [0.03, 4.08, 20.7], [4.01, 0.08, 20.76], [4.01, 2.17, 22.12], [2.06, 3.81, 22.19], [4.06, 7.65, 6.68], [2.02, 6.26, 6.69], [2.03, 10.85, 6.83], [2.03, 8.46, 7.83], [4.06, 10.0, 7.88], [2.03, 6.15, 9.17], [4.06, 8.17, 9.42], [2.03, 10.15, 9.67], [4.06, 6.29, 10.88], [2.03, 7.9, 10.91], [4.06, 11.54, 12.17], [2.03, 10.09, 12.2], [0.0, 8.65, 12.22], [0.0, 6.32, 13.47], [2.03, 7.95, 13.54], [2.03, 10.03, 14.78], [2.03, 6.08, 15.0], [0.0, 8.09, 15.22], [4.06, 10.17, 16.46], [2.03, 11.81, 16.53], [2.03, 9.48, 17.8], [-0.0, 8.03, 17.82], [2.04, 6.59, 17.84], [4.06, 10.2, 19.08], [2.02, 11.86, 19.12], [0.04, 7.99, 20.48], [2.01, 10.04, 20.7], [2.08, 6.05, 20.76], [2.08, 8.14, 22.12], [4.03, 9.78, 22.19], [3.06, 3.05, 33.77], [1.03, 1.67, 33.79], [1.02, 4.42, 33.79], [1.02, 6.03, 31.81], [3.05, 4.5, 31.83], [3.05, 1.58, 31.83], [3.05, 3.04, 29.72], [1.02, 1.54, 29.76], [1.02, 4.54, 29.76], [1.02, 6.02, 27.67], [3.04, 4.5, 27.64], [3.07, 1.58, 27.64], [3.05, 3.04, 25.57], [1.09, 1.51, 25.61], [0.93, 4.58, 25.61], [0.34, 6.03, 23.53], [2.37, 4.54, 23.67], [3.73, 1.56, 23.62], [3.06, 9.01, 33.77], [1.03, 7.63, 33.79], [1.02, 10.39, 33.79], [1.02, 0.06, 31.81], [3.05, 10.47, 31.83], [3.05, 7.55, 31.83], [3.05, 9.01, 29.72], [1.02, 7.51, 29.76], [1.02, 10.51, 29.76], [1.02, 0.06, 27.67], [3.07, 10.46, 27.64], [3.04, 7.55, 27.65], [3.05, 9.01, 25.57], [0.95, 7.47, 25.61], [1.11, 10.55, 25.61], [1.7, 0.06, 23.53], [3.72, 10.5, 23.67], [2.37, 7.53, 23.62]], "largest_force_eV_per_A": 0.03}, "run_times": ["structure search with the learned potential PET-MAD and D3 (96 atoms): 154 s on 16 vCPUs (AMD EPYC).", "r²SCAN+rVV10 relaxation of a slab in our DFT code, 4 runs (36 to 96 atoms): 73 to 1,091 s each on 16 vCPUs (AMD EPYC).", "r²SCAN+rVV10 single point of a slab in our DFT code, 4 runs (36 to 96 atoms): 76 to 1,232 s each on 16 vCPUs (AMD EPYC, Intel Xeon).", "r²SCAN+rVV10 relaxation of a slab in our DFT code, 3 runs (60 atoms): 66 to 84 s each on 16 vCPUs (AMD EPYC, Intel Xeon).", "r²SCAN+rVV10 single point of a slab in our DFT code, 3 runs (60 atoms): 103 to 144 s each on 16 vCPUs (AMD EPYC, Intel Xeon)."]}